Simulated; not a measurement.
{"formula": "La4Rh8P9", "space_group": "Cmcm", "property": "plasma frequency and Fermi velocity", "method": {"name": "r²SCAN", "program": "The DFT code and BoltzTraP2 26.3.1", "known_error": "In our tests on 28 metals, its plasma frequencies missed the measured ones by 13% in the median and were mostly too high, most of all in the magnets Fe and FeSn, at 1.7 and 2.6 times the measured."}, "notes": ["BoltzTraP2 interpolated the bands from 2616 irreducible k-points. The sums over the Fermi surface are at 300 K, without spin–orbit coupling. The plasma frequency is Drude's, unscreened. All electrons are taken to have one mean free path λ, which isn't calculated. Correlations that make electrons heavier are left out."], "structure": {"cell": {"a": 13.069, "b": 19.027, "c": 5.789}, "sites": [["La", "4c", 0, 0.1115, 0.25], ["La", "4c", 0, 0.6398, 0.25], ["La", "8g", 0.2252, 0.3644, 0.25], ["Rh", "4c", 0, 0.2914, 0.25], ["Rh", "4c", 0, 0.8159, 0.25], ["Rh", "8e", 0.1807, 0, 0], ["Rh", "8e", 0.3944, 0, 0], ["Rh", "8g", 0.2433, 0.6968, 0.25], ["P", "4c", 0, 0.4272, 0.25], ["P", "8g", 0.0798, 0.9362, 0.25], ["P", "8g", 0.2176, 0.5705, 0.25], ["P", "16h", 0.1242, 0.2408, 0.5021]], "relaxed_in": "r²SCAN", "starting_structure": "a measured one from the Crystallography Open Database"}, "values": {"plasma_frequency_eV": 1.88, "rms_fermi_velocity_1e5_m_per_s": 2.45, "resistivity_times_mean_free_path_1e-16_ohm_m2": 37.9, "lowest_plasma_frequency_eV": 1.24, "highest_plasma_frequency_eV": 2.32, "resistivity_times_mean_free_path_along_best_axis_1e-16_ohm_m2": 25.8, "resistivity_times_mean_free_path_along_worst_axis_1e-16_ohm_m2": 84.4}, "ground_state": {"method": "r²SCAN", "program": "dft", "energy_above_hull_meV_per_atom": 0, "magnetic_order": "none"}, "notes_on_the_results": {"notes": ["The plasma frequency is 2.32 eV along c, 1.91 along a and 1.24 along b, with a root mean square of 1.88. On their own k-mesh, these sums have 0.39 states per eV and atom at the Fermi level.", "The resistivity times λ is 25.8 × 10⁻¹⁶ Ω m² along c, 35.0 along a and 84.4 along b, with a harmonic mean of 37.9."]}, "run_times": {"this_property": ["r²SCAN single point with band energies, 17 runs (42 atoms, 72 k-points): from 43 s (bands at 27 k-points) to 4.8 min (bands at 481 k-points) on 16 vCPUs (AMD EPYC), summing to 59 min.", "BoltzTraP2, band interpolation and Boltzmann transport, 6 runs (42 atoms): from 2 s (12 bands, 60 irreducible k-points) to 45 s (13 bands, 2,616 irreducible k-points) on 4 vCPUs (AMD EPYC), summing to 67 s.", "Together these used 16 vCPU-hours."]}}